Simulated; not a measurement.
{"series": "Core levels after adsorption of C6H6 on the metals, nitrides and oxides that meet in selective deposition", "what_changes": "the surface", "about": "These values are gathered from the members' own records, and the series may have further members that aren't given here. A pair of members is compared in the methods that have both. The methods disagree on it if two put it in opposite orders, each by more than any stated margin, and it's otherwise too close to tell if one is within that margin. Signs are counted likewise. A percentage is null where the mean size is within the margin. Agreement between methods doesn't show that they're right.", "quantities": [{"quantity": "C 1s binding energy from the Fermi level, in eV", "methods_and_checks": ["Plane-wave PAW DFT in VASP 6.6.1, as the difference of total energies with and without a core hole, corrected on a surface for the hole's periodic images. Each functional takes the same structure, which r²SCAN+rVV10 in our DFT code relaxed, mostly from a learned potential's proposal. Each element's binding energies are tied to one measured line, so the functionals' agreement on their size shows little, and it's their changes between members that test them. The runs have a frozen core, and on our test molecules r²SCAN's 2p shifts of Al, Si, P and S were on average 6 to 7% larger than all-electron PySCF's, by up to 0.6 eV, and some metals' were off by as large a share or more. A small shift whose initial- and final-state parts nearly cancel can be off by a larger one. A member with unlike atoms of an element gives the sort that its note names. Unless the quantity names an element, that atom can be of another element from one member to the next, as the one that binds comes first. Outside metals each face has its own zero, its vacuum level, so a change of binding energy between faces includes that of their potentials, and spectra wouldn't show it as it stands. Members can differ in their site and coverage, and their own records have the known errors."], "members": [{"member": "bare Cu(111)", "note": "1s of C in C6H6 (which has no bond to the surface), bonded to H and 2 C; its own record has a doubt; its sort is unchecked against measurements", "r²SCAN": 284.46, "RPBE": 284.4, "PBEsol": 284.43}, {"member": "bare Co(0001)", "note": "1s of C in C6H6, bonded to H and 2 C, and to Co of the surface; its sort is unchecked against measurements", "r²SCAN": 284.24, "RPBE": 284.25, "PBEsol": 284.32}, {"member": "bare Ru(0001)", "note": "1s of C in C6H6, bonded to H and 2 C, and to Ru of the surface; its sort is unchecked against measurements", "r²SCAN": 284.24, "RPBE": 284.23, "PBEsol": 284.31}, {"member": "Ru(0001), with a quarter layer of O in hcp hollows (2×2)", "note": "1s of C in C6H6, bonded to H and 2 C, and to Ru of the surface; its sort is unchecked against measurements", "r²SCAN": 284.15, "RPBE": 284.16, "PBEsol": 284.24}, {"member": "bare Mo(110)", "note": "1s of C in C6H6, bonded to H and 2 C, and to Mo of the surface; the mean of 3 at 283.96 and 3 at 284.54 in r²SCAN; its sort is unchecked against measurements", "r²SCAN": 284.25, "RPBE": 284.25, "PBEsol": 284.34}, {"member": "bare W(110)", "note": "1s of C in C6H6, bonded to H and 2 C, and to W of the surface; the mean of 3 at 283.83 and 3 at 284.52 in r²SCAN; its sort is unchecked against measurements", "r²SCAN": 284.18, "RPBE": 284.2, "PBEsol": 284.3}], "agreement": {"margin": 0.1, "all methods": {"on_each_member's_sign": {"agree": 6, "disagree": 0}, "on_each_pair's_order": {"agree": 4, "disagree": 0, "too_close_to_tell": 11}}, "RPBE against r²SCAN": {"on_each_member's_sign": {"agree": 6, "disagree": 0}, "on_each_pair's_order": {"agree": 5, "disagree": 0, "too_close_to_tell": 10}, "mean_difference": -0.005, "mean_absolute_difference_as_percent_of_the_mean_size": 0.0, "mean_absolute_difference_in_changes_between_members_as_percent_of_their_mean_size": 26.7}, "PBEsol against r²SCAN": {"on_each_member's_sign": {"agree": 6, "disagree": 0}, "on_each_pair's_order": {"agree": 4, "disagree": 0, "too_close_to_tell": 11}, "mean_difference": 0.07, "mean_absolute_difference_as_percent_of_the_mean_size": 0.0, "mean_absolute_difference_in_changes_between_members_as_percent_of_their_mean_size": 46.6}}}, {"quantity": "shift from free C6H6's C bonded to H and 2 C, in eV", "methods_and_checks": ["Plane-wave PAW DFT in VASP 6.6.1, as the difference of total energies with and without a core hole, corrected on a surface for the hole's periodic images. Each functional takes the same structure, which r²SCAN+rVV10 in our DFT code relaxed, mostly from a learned potential's proposal. Each element's binding energies are tied to one measured line, so the functionals' agreement on their size shows little, and it's their changes between members that test them. The runs have a frozen core, and on our test molecules r²SCAN's 2p shifts of Al, Si, P and S were on average 6 to 7% larger than all-electron PySCF's, by up to 0.6 eV, and some metals' were off by as large a share or more. A small shift whose initial- and final-state parts nearly cancel can be off by a larger one. A member with unlike atoms of an element gives the sort that its note names. Unless the quantity names an element, that atom can be of another element from one member to the next, as the one that binds comes first. Outside metals each face has its own zero, its vacuum level, so a change of binding energy between faces includes that of their potentials, and spectra wouldn't show it as it stands. Members can differ in their site and coverage, and their own records have the known errors."], "members": [{"member": "bare Cu(111)", "note": "1s of C in C6H6 (which has no bond to the surface), bonded to H and 2 C; counted from free C6H6's C bonded to H and 2 C; its own record has a doubt; its sort is unchecked against measurements", "r²SCAN": -1.0, "RPBE": -1.22, "PBEsol": -1.05}, {"member": "bare Co(0001)", "note": "1s of C in C6H6, bonded to H and 2 C, and to Co of the surface; counted from free C6H6's C bonded to H and 2 C; its sort is unchecked against measurements", "r²SCAN": -1.07, "RPBE": -1.19, "PBEsol": -0.98}, {"member": "bare Ru(0001)", "note": "1s of C in C6H6, bonded to H and 2 C, and to Ru of the surface; counted from free C6H6's C bonded to H and 2 C; its sort is unchecked against measurements", "r²SCAN": -1.03, "RPBE": -1.13, "PBEsol": -0.92}, {"member": "Ru(0001), with a quarter layer of O in hcp hollows (2×2)", "note": "1s of C in C6H6, bonded to H and 2 C, and to Ru of the surface; counted from free C6H6's C bonded to H and 2 C; its sort is unchecked against measurements", "r²SCAN": -0.96, "RPBE": -1.05, "PBEsol": -0.86}, {"member": "bare Mo(110)", "note": "1s of C in C6H6, bonded to H and 2 C, and to Mo of the surface; the mean of 3 at -1.73 and 3 at -1.14 in r²SCAN; counted from free C6H6's C bonded to H and 2 C; its sort is unchecked against measurements", "r²SCAN": -1.43, "RPBE": -1.54, "PBEsol": -1.32}, {"member": "bare W(110)", "note": "1s of C in C6H6, bonded to H and 2 C, and to W of the surface; the mean of 3 at -1.57 and 3 at -0.88 in r²SCAN; counted from free C6H6's C bonded to H and 2 C; its sort is unchecked against measurements", "r²SCAN": -1.22, "RPBE": -1.35, "PBEsol": -1.19}], "agreement": {"margin": 0.1, "all methods": {"on_each_member's_sign": {"agree": 6, "disagree": 0}, "on_each_pair's_order": {"agree": 10, "disagree": 0, "too_close_to_tell": 5}}, "RPBE against r²SCAN": {"on_each_member's_sign": {"agree": 6, "disagree": 0}, "on_each_pair's_order": {"agree": 10, "disagree": 0, "too_close_to_tell": 5}, "mean_difference": -0.128, "mean_absolute_difference_as_percent_of_the_mean_size": 11.5, "mean_absolute_difference_in_changes_between_members_as_percent_of_their_mean_size": 24.6}, "PBEsol against r²SCAN": {"on_each_member's_sign": {"agree": 6, "disagree": 0}, "on_each_pair's_order": {"agree": 10, "disagree": 0, "too_close_to_tell": 5}, "mean_difference": 0.065, "mean_absolute_difference_as_percent_of_the_mean_size": 7.3, "mean_absolute_difference_in_changes_between_members_as_percent_of_their_mean_size": 34.4}}}, {"quantity": "shift from the substrate's own line, of a surface atom that the species has changed, in eV", "methods_and_checks": ["Plane-wave PAW DFT in VASP 6.6.1, as the difference of total energies with and without a core hole, corrected on a surface for the hole's periodic images. Each functional takes the same structure, which r²SCAN+rVV10 in our DFT code relaxed, mostly from a learned potential's proposal. Each element's binding energies are tied to one measured line, so the functionals' agreement on their size shows little, and it's their changes between members that test them. The runs have a frozen core, and on our test molecules r²SCAN's 2p shifts of Al, Si, P and S were on average 6 to 7% larger than all-electron PySCF's, by up to 0.6 eV, and some metals' were off by as large a share or more. A small shift whose initial- and final-state parts nearly cancel can be off by a larger one. A member with unlike atoms of an element gives the sort that its note names. Unless the quantity names an element, that atom can be of another element from one member to the next, as the one that binds comes first. Outside metals each face has its own zero, its vacuum level, so a change of binding energy between faces includes that of their potentials, and spectra wouldn't show it as it stands. Members can differ in their site and coverage, and their own records have the known errors."], "members": [{"member": "bare Co(0001)", "note": "2p3/2 of surface Co bonded to 9 Co, and to C of the species; its own record has a doubt; its sort is unchecked against measurements", "r²SCAN": -0.03, "RPBE": -0.11, "PBEsol": -0.12}, {"member": "bare Ru(0001)", "note": "3d5/2 of surface Ru bonded to 9 Ru, and to C of the species; its sort is unchecked against measurements", "r²SCAN": -0.27, "RPBE": -0.24, "PBEsol": -0.23}, {"member": "Ru(0001), with a quarter layer of O in hcp hollows (2×2)", "note": "3d5/2 of surface Ru bonded to O and 9 Ru, and to 2 C of the species; its sort is unchecked against measurements", "r²SCAN": 0.07, "RPBE": 0.08, "PBEsol": 0.09}, {"member": "bare Mo(110)", "note": "3d5/2 of surface Mo bonded to 10 Mo, and to C of the species; its sort is unchecked against measurements", "r²SCAN": -0.21, "RPBE": -0.22, "PBEsol": -0.22}, {"member": "bare W(110)", "note": "4f7/2 of surface W bonded to 10 W, and to C of the species; its sort is unchecked against measurements", "r²SCAN": -0.23, "RPBE": -0.22, "PBEsol": -0.21}], "agreement": {"margin": 0.1, "all methods": {"on_each_member's_sign": {"agree": 3, "disagree": 0, "too_close_to_tell": 2}, "on_each_pair's_order": {"agree": 4, "disagree": 0, "too_close_to_tell": 6}}, "RPBE against r²SCAN": {"on_each_member's_sign": {"agree": 3, "disagree": 0, "too_close_to_tell": 2}, "on_each_pair's_order": {"agree": 6, "disagree": 0, "too_close_to_tell": 4}, "mean_difference": -0.008, "mean_absolute_difference_as_percent_of_the_mean_size": 17.3, "mean_absolute_difference_in_changes_between_members_as_percent_of_their_mean_size": 27.3}, "PBEsol against r²SCAN": {"on_each_member's_sign": {"agree": 3, "disagree": 0, "too_close_to_tell": 2}, "on_each_pair's_order": {"agree": 4, "disagree": 0, "too_close_to_tell": 6}, "mean_difference": -0.004, "mean_absolute_difference_as_percent_of_the_mean_size": 22.2, "mean_absolute_difference_in_changes_between_members_as_percent_of_their_mean_size": 33.0}}}]}